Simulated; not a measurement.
{"formula": "Rb2Cm3O6", "space_group": "C2/m", "property": "relaxed structure and formation energy", "method": {"name": "r²SCAN", "program": "dft", "known_error": "On compounds of Pa to Cm in our tests, with or without rVV10, it missed over 50 measured formation enthalpies by 0.07 to 0.08 eV per atom and 147 volumes by 2.2% on average."}, "notes": ["DFT took every step of the relaxation. No distortion of lower symmetry was looked for, except any that an order of spins or orbitals brings, so the crystal may be unstable against one.", "The values with spin–orbit coupling rest on a further run, with no atom moved and the spins started along c. All the others leave it out. With Pa to Cm we haven't tested the coupling's effect on the formation energy against measurement, and it can differ much between functionals and between programs.", "The hull is built from a list of measured and predicted phases of these elements, in the same method. Most of those were relaxed by a learned potential and then loosely by DFT, which in a few left the potential's cell as it was.", "In our tests the cohesive energies of Th to Cm missed by up to 1 eV per atom.", "The density takes Cm's mass number as 247.", "The states at the Fermi level are averaged over about 0.1 eV.", "A label such as Cm1 counts that element's sites, in the structure's order.", "The formation energy is relative to bcc Rb, antiferromagnetic distorted double hcp Cm and O₂ molecules.", "Our list of phases has no other structure of this formula, so none was compared.", "Nearly all the compounds of Cm from which the hull is built are copies of like elements' compounds, so a missing competing phase is likelier than usual.", "A partly filled 5f shell has several states in r²SCAN, and a calculation can end in one that is up to 0.1 eV per atom above the lowest, with another gap and another ranking of the magnetic orders.", "The moments on curium are the spins alone, without the orbital moment, which opposes the spin and is usually as large or larger. The real moments on curium, and their order, may be quite different, or they may vanish.", "Curium has no stable isotope, so this crystal is radioactive.", "r²SCAN can choose the wrong magnetic order in a metal."], "caution": "Some of these results are doubtful; see the notes after them.", "values": {"formation_energy_eV_per_atom": -2.771, "energy_above_hull_meV_per_atom": 42, "cohesive_energy_eV_per_atom": 5.49, "band_gap_eV": 0.0, "states_at_fermi_level_per_eV_per_atom": 0.69, "unenhanced_sommerfeld_coefficient_mJ_per_K2_per_mol_of_atoms": 1.64, "density_g_per_cm3": 7.69, "volume_Å3_per_atom": 19.79, "magnetic_order": "ferromagnetic", "kind_of_order_is_decided_in_this_method": false, "net_moment_μB_per_formula_unit": 20.0, "formation_energy_with_spin_orbit_eV_per_atom": -2.788, "band_gap_with_spin_orbit_eV": 0.0, "states_at_fermi_level_with_spin_orbit_per_eV_per_atom": 0.75, "dimensions_of_bonding": 3, "is_polar": false, "nearest_neighbours_Å": {"Cm–O": 2.3, "Rb–O": 2.98}, "neighbours": {"Rb": "6 O (2 at 2.98 and 4 at 2.99 Å)", "Cm1": "6 O (2 at 2.30 and 4 at 2.36 Å) [CmO₆ octahedron, angles 79 to 101°]", "Cm2": "6 O (2 at 2.31, 2 at 2.35 and 2 at 2.36 Å) [CmO₆ octahedron, angles 80 to 101°]", "O1": "3 Cm (1 at 2.30 and 2 at 2.35 Å) and 2 Rb at 2.99 Å", "O2": "3 Cm (1 at 2.31 and 2 at 2.36 Å) and 2 Rb at 2.98 and 2.99 Å"}, "shortest_distances_of_other_pairs_Å": {"Cm–Cm": 3.52, "Rb–Rb": 3.55, "Rb–Cm": 3.9}, "lowest_mixture_of_other_formulas": [{"formula": "RbCmO2", "space_group": "P6_3/mmc", "share_of_atoms": 0.509, "formation_energy_eV_per_atom": -2.72, "structure_is_by_analogy": true}, {"formula": "Cm7O12", "space_group": "R-3", "share_of_atoms": 0.345, "formation_energy_eV_per_atom": -3.306, "structure_is_by_analogy": true}, {"formula": "Rb3CmO4", "space_group": "P2/c", "share_of_atoms": 0.145, "formation_energy_eV_per_atom": -1.963, "structure_is_by_analogy": true}], "energy_above_that_mixture_meV_per_atom": 42}, "structure": {"cell": {"a": 6.159, "b": 10.663, "c": 6.935, "beta": 107.1}, "sites": [["Rb", "4g", 0, 0.1672, 0], ["Cm", "2c", 0, 0, 0.5], ["Cm", "4h", 0, 0.3349, 0.5], ["O", "4i", 0.2699, 0, 0.3307], ["O", "8j", 0.2189, 0.1703, 0.669]], "relaxed_in": "r²SCAN", "before_relaxation": {"source": "a guess, made by putting other elements into another crystal's structure, with its cell estimated from like compounds, by learned potentials and a fit to DFT's volumes", "space_group": "C2/m", "cell": {"a": 6.135, "b": 10.619, "c": 6.962, "beta": 106.96}, "sites": [["Rb", "4g", 0, 0.1671, 0], ["Cm", "2c", 0, 0, 0.5], ["Cm", "4h", 0, 0.3352, 0.5], ["O", "4i", 0.2702, 0, 0.3348], ["O", "8j", 0.2166, 0.1709, 0.6635]]}}, "notes_on_the_results": {"notes": ["Through its 6 O, each Cm shares edges with 6 Cm. That count leaves out Rb.", "The relaxed crystal is itself among the listed phases, one built by analogy with a form of Rb₂Pu₃O₆.", "The magnetic order is undecided, since the lowest states are too close to rank with confidence.", "r²SCAN puts the filled 5f levels of curium too high and the empty ones too low, which can close a gap, and then makes its magnetic order unreliable. Such salts are usually insulators, so the real crystal may well have a gap."]}, "run_times": {"relaxation_and_ground_state": ["r²SCAN single point, 7 runs (11 atoms, spin-polarised): from 17 s (96 k-points, light settings) to 34 s (100 k-points, light settings) on 4 vCPUs (AMD EPYC), summing to 2.6 min.", "r²SCAN single point, 16 runs (spin-polarised): from 8 s (11 atoms, 128 k-points, light settings) to 2.0 min (22 atoms, 224 k-points) on 16 vCPUs (AMD EPYC), summing to 7.7 min.", "r²SCAN relaxation, 3 runs (spin-polarised): from 67 s (11 atoms, 180 k-points, 6 steps) to 8.7 min (22 atoms, 90 k-points, 12 steps) on 16 vCPUs (AMD EPYC), summing to 12 min.", "r²SCAN single point with band energies, 2 runs (11 atoms, 448 k-points, spin-polarised): 36 s (bands at 22 k-points) and 59 s (bands at 336 k-points) on 16 vCPUs (AMD EPYC).", "r²SCAN single point with density of states (11 atoms, 100 k-points, 800-point k-mesh for the density of states, spin-polarised): 25 s on 16 vCPUs (AMD EPYC).", "r²SCAN+SOC single point with density of states (11 atoms, 100 k-points, 800-point k-mesh for the density of states): 2.6 min on 16 vCPUs (AMD EPYC).", "Together these used 6.7 vCPU-hours."]}}